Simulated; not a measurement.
{"formula": "Nb4V3Rh", "space_group": "P4/mmm", "property": "magnetic ground state among collinear orders", "method": {"name": "r²SCAN", "program": "dft", "known_error": "On metals of V to Ni other than oxides and halides in our tests, it told rightly whether a magnet has a net moment or is an antiferromagnet in 82 of 96, made strong magnets' net moments 14% too large on average, and gave moments to 13 of 22 that have no magnetic order. Its competing phases and elements may have used any of our builds. Put on one zero, their energies agreed within 0.13 meV per atom in nine of ten, but about one magnetic run in fifty ended in another state."}, "notes": ["The moments are spins alone, and a site's is that within a sphere whose radius is about 0.4 of its atom's shortest bond.", "A label such as V2 counts that element's sites, in the structure's order.", "Plain r²SCAN's moments in the antiferromagnetic metals that we tested were about right where the measured ones are large, but 1 to 2 μB too high where those are about 2 μB or less. Plain r²SCAN also gives moments, small or large, to many metals that have no magnetic order."], "caution": "Some of these results are doubtful; see the notes after them.", "values": {"magnetic_order": "antiferromagnetic", "kind_of_order_is_decided_in_this_method": false, "net_moment_μB_per_formula_unit": 0.0, "site_moments_μB": {"Nb": [0.06, -0.06], "V2": [0.85, -0.85]}, "list_of_orders": [{"order": "the ground state's order (spins opposed in none of the V2–V2 pairs at 4.45 Å, none at 6.29 Å and all at 6.34 Å)", "energy_meV_per_magnetic_atom": -3.7}, {"order": "spins opposed in all of the V2–V2 pairs at 4.45 Å, none at 6.29 Å and none at 6.34 Å", "energy_meV_per_magnetic_atom": -2.2}, {"order": "spins opposed in all of the V1–V2 pairs at 3.17 Å, none of the V1–V1 pairs at 4.45 Å, none of the V2–V2 pairs at 4.45 Å, none at 6.29 Å and none at 6.34 Å (0.3 to 0.9 μB on V)", "energy_meV_per_magnetic_atom": 0}]}, "structure": {"cell": {"a": 4.451, "c": 6.337}, "sites": [["Nb", "4i", 0, 0.5, 0.2455], ["V", "1a", 0, 0, 0], ["V", "1b", 0, 0, 0.5], ["V", "1c", 0.5, 0.5, 0], ["Rh", "1d", 0.5, 0.5, 0.5]], "relaxed_in": "r²SCAN", "starting_structure": "a calculated one from the Alexandria database"}, "ground_state": {"method": "r²SCAN", "program": "dft", "energy_above_hull_meV_per_atom": 58}, "notes_on_the_results": {"notes": ["By their coarse meshes of k-points, the list's energies can be several meV off.", "The magnetic order is undecided, since the lowest states are too close to rank with confidence. One of them has a net moment of 0.4 μB per formula unit, and the values are for another. Spins are parallel out to 6.29 Å, and opposed in all of the V2–V2 pairs at 6.34 Å and in all at 7.74 Å. The spins form alternating (001) layers, 6.3 Å apart. DFT often gives a metal weak moments that the real one lacks, so this one's may not be real.", "This is the lowest state found from ten collinear starts. The list's distances and energies, per magnetic atom, are from rougher runs with fewer k-points, on the structure relaxed from parallel spins. With the full k-points, and relaxed only where that promised a gain, this state lies 4.0 meV per magnetic atom below the state that parallel spins led to. Relaxing this order promised next to no gain, so its structure is the one to which the parallel start relaxed. Some spins of a parallel start turned over by themselves, so there is no relaxed parallel state to compare with. The list leaves out further states, from +1.3 up. The atoms that count as magnetic here are 1/3 of the V."]}}